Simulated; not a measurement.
{"formula": "CoIr", "space_group": "Cm", "property": "Bader charges", "method": {"name": "r²SCAN, with Bader's analysis of the density", "program": "our DFT code", "known_error": "In our tests on over 100 crystals, our DFT code's and VASP's mean charges of an element differed by 0.01 e in the median, and by about 0.3 e at most, in perchlorates, where our DFT code's match a calculation with all the electrons."}, "notes": ["A Bader charge is not an oxidation state: in a salt it's usually smaller, and in an alloy it also counts how the atoms share the space.", "Our own script averages the atoms' charges, and gives any maximum of the density on a bond between two like atoms of a non-metal or metalloid to those atoms.", "Electrons between the atoms, as in an electride, count as an atom's unless the density has a maximum there.", "The values leave out spin–orbit coupling.", "The remaining notes are on the crystal's structure and ground state.", "r²SCAN puts the magnetic metals Cr, Fe and Co too low in energy beside many of their compounds, so one that has been made can seem unstable, most of all where that element is among its competing phases.", "r²SCAN can give a metal moments that are too large, or that the real one lacks, and can choose the wrong order."], "caution": "The crystal's structure or ground state is in some doubt; see the notes after the results.", "structure": {"cell": {"a": 9.555, "b": 2.666, "c": 6.21, "beta": 104.71}, "sites": [["Co", "2a", 0, 0, 0], ["Co", "2a", 0.0561, 0, 0.6022], ["Co", "2a", 0.3948, 0, 0.2728], ["Ir", "2a", 0.3399, 0, 0.6641], ["Ir", "2a", 0.6668, 0, 0.3276], ["Ir", "2a", 0.7221, 0, 0.9399]], "relaxed_in": "r²SCAN", "starting_structure": "a calculated one from the Alexandria database"}, "values": {"mean_charges_e": {"Co": 0.4, "Ir": -0.4}, "mean_basin_volumes_Å3": {"Co": 10.0, "Ir": 15.5}}, "ground_state": {"method": "r²SCAN", "program": "our DFT code", "energy_above_hull_meV_per_atom": 28, "magnetic_order": "ferromagnetic"}, "notes_on_the_results": {"notes": ["The remaining notes are on the crystal's structure and ground state.", "Another structure of this formula, one from the Materials Project in space group P-6m2, lies 17 meV per atom below the crystal."]}, "run_times": {"this_property": ["Our DFT code, r²SCAN single point with Bader charges (6 atoms, 1,152 k-points, spin-polarised): 1.7 min on 16 vCPUs (AMD EPYC)."]}}